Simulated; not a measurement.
{"reaction": "Al(SiMe3)3 → Al(SiMe3)2 + SiMe3", "what": "Loss of SiMe3 from tris(trimethylsilyl)aluminium as a radical, in the gas", "ligands": {"SiMe3": "trimethylsilyl"}, "about": "Each species is calculated as one uncharged molecule in vacuum, in its lowest form found, whatever its form in a real solid, liquid or vapour. Molecules are chosen to fill series, and some have never been made.", "series": ["Loss of SiMe3 from M(SiMe3)3 as a radical, in the gas", "Loss of X from AlX3 as a radical, in the gas", "Loss of SiMe3 from Al(SiMe3)Z2 as a radical, in the gas"], "method": {"program": "The DFT code, in Gaussian basis sets, with all electrons and scalar relativity (X2C).", "structures": "Shapes, conformers and spins were searched with the learned potential OrbMol-v2. The lowest few of each spin were then relaxed in PBE0-D3(BJ), which also gave the harmonic vibrations. That used x2c-TZVPPall on C and H, and the energies' basis on other atoms.", "energies": "Single points on those structures, each with a search for lower electronic states, in x2c-TZVPPall (quadruple zeta from K on) with added diffuse functions, and with no counterpoise correction. Open shells are unrestricted, and so is a singlet where that lowers it. Each species has the spin that is lowest in ωB97M-V, which is the main method. ωB97M(2) is a double hybrid.", "CCSD(T)": "On restricted Hartree–Fock orbitals, in x2c-TZVPPall, plus MP2's change on going to x2c-QZVPPall with added diffuse functions. Hf to Hg instead have cc-pwCVTZ-PP and cc-pwCVQZ-PP, with core potentials. The valence is correlated, with any shells just under it, and the rest is frozen. It isn't extrapolated to a complete basis.", "thermal_terms": "An ideal gas at 1 bar, of rigid rotors with PBE0-D3(BJ)'s unscaled harmonic vibrations. The entropy of modes under about 100 cm⁻¹ is damped by Grimme's formula. Only one conformer counts, so entropies and free energies of floppy molecules are rough. All the methods share these terms, and the spin–orbit shift.", "charges_and_bond_orders": "Intrinsic charges and spin populations come from the DFT code's own form of intrinsic atomic orbitals, and bond orders are Wiberg–Mayer indices in similar orbitals.", "spin_orbit_coupling": "Only degenerate radicals' first-order lowering is counted, from their PBE0 orbitals, or for a free atom from the DFT code's built-in PBE atom."}, "check_against_measurements": "This reaction counts as unchecked, as the check had too few cases like it. On 36 measured main-group bond enthalpies (nearly all to H, halogens or alkyls, and none of them to Ga or In), ωB97M-V is off by a mean of 10 kJ/mol (3.1%), and passes the marks that were set beforehand.", "check_of_the_search": "Of 139 random reactions that were searched again, with 2.5 times the effort and other random starts, 0 of 263 species and 2 of 32 saddles came out over 4 kJ/mol lower. The largest fall in a barrier was 41 kJ/mol (13%). The reaction enthalpies moved by a mean of 0.1 kJ/mol (0.04%). That leaves out 1 whose repeat hadn't ended.", "products_less_reactants": {"enthalpy_at_298_K_kJ_per_mol": {"ωB97M-V": 282.0, "PBE0-D3(BJ)": 264.0, "r²SCAN-D4": 252.2, "ωB97M(2)": 278.8, "CCSD(T)": 278.1}, "agreement": "The 5 values agree on its sign. They span 30 kJ/mol, or 11% of ωB97M-V's.", "its_parts_kJ_per_mol": {"ωB97M-V electronic energy": 288.6, "spin–orbit shift": 0.0, "PBE0-D3(BJ) zero-point energy": -5.8, "heating to 298 K": -0.8}, "PBE0-D3(BJ)_entropy_at_298_K_J_per_mol_K": 174, "ωB97M-V_Gibbs_energy_at_1_bar_kJ_per_mol": {"298 K": 230, "500 K": 193, "700 K": 155}, "D3(BJ)_dispersion's_part_of_PBE0's_value_kJ_per_mol": 14.5}, "the_broken_bond_in_PBE0-D3(BJ)": {"ligand": "SiMe3", "distances_Å": {"Al–Si": 2.473}, "bond_order": 0.93, "relaxed_force_constant_N_per_m": 120, "ligand's_intrinsic_charge_e": -0.05, "ligand's_Bader_charge_e": -0.61, "electronic_energy_to_part_the_unrelaxed_fragments_kJ_per_mol": 273, "their_relaxation_afterwards_kJ_per_mol": {"the rest": -1, "the ligand": -2}}, "ceilings_on_the_rate": {"method": "A rough ceiling, as no path was searched: the equilibrium constant, times the rate at which the two products would rejoin if every collision of hard spheres 5 Å across did so, and at most kT/h. A barrier to rejoining, a change of spin or the need to line up makes the real rate lower, perhaps by powers of ten. It's the forward rate alone, in the high-pressure limit, so a small molecule at a reactor's pressure can be far slower, and a surface far faster. The rates aren't checked against measurements, and an error of 10 kJ/mol changes one 8-fold at 300 °C. The methods share their entropies, whose error can be tenfold too, and isn't in the spread.", "200 °C": {"log10_of_the_rate_per_s": {"ωB97M-V": -12.1, "PBE0-D3(BJ)": -10.1, "r²SCAN-D4": -8.8, "ωB97M(2)": -11.7, "CCSD(T)": -11.7}, "spread_across_methods_in_powers_of_ten": 3.3, "in_ωB97M-V": {"set_by": "the products' parting", "ΔH_kJ_per_mol": 280, "log10_of_the_prefactor_of_exp(−ΔH/RT)_per_s": 18.8}}, "300 °C": {"log10_of_the_rate_per_s": {"ωB97M-V": -6.6, "PBE0-D3(BJ)": -5.0, "r²SCAN-D4": -3.9, "ωB97M(2)": -6.3, "CCSD(T)": -6.3}, "spread_across_methods_in_powers_of_ten": 2.7, "in_ωB97M-V": {"set_by": "the products' parting", "ΔH_kJ_per_mol": 278, "log10_of_the_prefactor_of_exp(−ΔH/RT)_per_s": 18.7}}, "400 °C": {"log10_of_the_rate_per_s": {"ωB97M-V": -2.8, "PBE0-D3(BJ)": -1.4, "r²SCAN-D4": -0.5, "ωB97M(2)": -2.5, "CCSD(T)": -2.5}, "spread_across_methods_in_powers_of_ten": 2.3, "in_ωB97M-V": {"set_by": "the products' parting", "ΔH_kJ_per_mol": 277, "log10_of_the_prefactor_of_exp(−ΔH/RT)_per_s": 18.7}}}, "species": [{"species": "Al(SiMe3)3", "name": "tris(trimethylsilyl)aluminium", "formula": "C9H27AlSi3", "spin": "singlet", "starts_relaxed": {"by the learned potential": 32, "by DFT, until clearly higher": 2}, "in_PBE0-D3(BJ)": {"bonds_to_the_centre": [{"ligand": "SiMe3", "count": 3, "distances_Å": {"Al–Si": 2.473}, "bond_order": 0.93, "relaxed_force_constant_N_per_m": 120, "ligand's_intrinsic_charge_e": -0.05}], "angles_degrees": {"Si–Al–Si": [116, 120, 125]}, "centre's_charge_e": {"intrinsic": 0.16, "Bader": 1.82}, "dipole_moment_D": 0.13, "highest_filled_level_eV": -6.03, "orbital_gap_eV": 4.02, "zero_point_energy_kJ_per_mol": 876.9, "entropy_at_298_K_J_per_mol_K": 721, "strongest_harmonic_infrared_bands_[cm⁻¹,km/mol]": [[855, 829], [1264, 132], [3034, 127], [3115, 122], [3126, 77]], "atoms_Å": "Al 0.000 0.000 0.000; C -1.003 -1.982 -2.825; Si -1.073 -0.195 -2.220; C -2.895 0.282 -2.059; C -0.296 0.906 -3.539; H 0.026 -2.321 -2.963; H -1.519 -2.084 -3.785; H -1.483 -2.658 -2.114; H -3.408 -0.345 -1.327; H -3.013 1.323 -1.751; H -3.405 0.160 -3.020; H -0.336 1.958 -3.249; H 0.753 0.649 -3.703; H -0.820 0.798 -4.493; C -2.380 -2.229 1.534; Si -0.547 -1.785 1.621; C 0.440 -3.335 1.175; C -0.135 -1.330 3.405; H -2.613 -3.048 2.221; H -2.659 -2.546 0.527; H -3.012 -1.380 1.802; H 0.191 -4.153 1.857; H 0.220 -3.667 0.158; H 1.516 -3.160 1.245; H 0.928 -1.102 3.518; H -0.698 -0.453 3.732; H -0.375 -2.155 4.083; C 3.294 1.042 0.886; Si 1.575 1.791 0.646; C 1.708 3.159 -0.645; C 1.061 2.573 2.286; H 4.003 1.815 1.198; H 3.673 0.597 -0.037; H 3.286 0.265 1.654; H 2.430 3.919 -0.334; H 2.030 2.760 -1.610; H 0.746 3.653 -0.797; H 1.004 1.824 3.079; H 1.786 3.334 2.590; H 0.083 3.055 2.213"}}, {"species": "Al(SiMe3)2", "name": "bis(trimethylsilyl)aluminium", "formula": "C6H18AlSi2", "spin": "doublet", "⟨S²⟩_in_ωB97M-V": 0.752, "starts_relaxed": {"by the learned potential": 32, "by DFT, until clearly higher": 3}, "in_PBE0-D3(BJ)": {"bonds_to_the_centre": [{"ligand": "SiMe3", "count": 2, "distances_Å": {"Al–Si": 2.486}, "bond_order": 0.93, "relaxed_force_constant_N_per_m": 110, "ligand's_intrinsic_charge_e": -0.04}], "angles_degrees": {"Si–Al–Si": [115]}, "centre's_charge_e": {"intrinsic": 0.09, "Bader": 1.12}, "centre's_intrinsic_spin_population": 0.85, "dipole_moment_D": 0.46, "highest_filled_level_eV": -4.77, "orbital_gap_eV": 2.7, "zero_point_energy_kJ_per_mol": 583.7, "entropy_at_298_K_J_per_mol_K": 558, "strongest_harmonic_infrared_bands_[cm⁻¹,km/mol]": [[845, 421], [854, 126], [871, 78], [1263, 101], [3035, 81]], "atoms_Å": "Al 0.000 0.000 0.000; C 2.557 2.118 -1.376; Si 2.174 0.279 -1.173; C 3.521 -0.483 -0.091; C 2.247 -0.533 -2.870; H 3.527 2.252 -1.864; H 2.594 2.623 -0.408; H 1.805 2.621 -1.987; H 3.372 -1.557 0.041; H 3.547 -0.023 0.899; H 4.502 -0.338 -0.555; H 2.059 -1.606 -2.801; H 3.232 -0.390 -3.323; H 1.501 -0.108 -3.545; C -0.620 3.223 1.364; Si -0.303 1.467 1.984; C 1.283 1.489 3.009; C -1.727 0.970 3.110; H 0.195 3.578 0.730; H -0.709 3.910 2.212; H -1.546 3.285 0.789; H 1.171 2.156 3.869; H 1.533 0.496 3.389; H 2.130 1.843 2.417; H -2.675 0.970 2.568; H -1.816 1.666 3.949; H -1.579 -0.032 3.518"}}, {"species": "SiMe3", "name": "trimethylsilyl radical", "formula": "C3H9Si", "smiles": "C[Si](C)C", "spin": "doublet", "⟨S²⟩_in_ωB97M-V": 0.751}], "run_times": ["search over shapes, conformers and spins, with the learned potential OrbMol-v2, 3 runs (13 to 40 atoms): 19 to 206 s each on 4 vCPUs (AMD EPYC).", "PBE0-D3(BJ) relaxations and vibrations, in the DFT code, 2 runs (27 to 40 atoms): 416 to 516 s each on 16 vCPUs (AMD EPYC).", "single points in four functionals, with PBE0's charges and bond orders, in the DFT code, 2 runs (27 to 40 atoms): 143 to 256 s each on 16 vCPUs (AMD EPYC).", "PBE0-D3(BJ) relaxations and vibrations, in the DFT code (13 atoms): 36 s on 4 vCPUs (AMD EPYC).", "single points in four functionals, with PBE0's charges and bond orders, in the DFT code (13 atoms): 38 s on 4 vCPUs (AMD EPYC).", "CCSD(T) in a triple-zeta basis, and MP2 in a quadruple-zeta one, in the DFT code, 2 runs (27 to 40 atoms): 64 to 72 s each on one H200.", "CCSD(T) in a triple-zeta basis, and MP2 in a quadruple-zeta one, in the DFT code (13 atoms): 49 s on 16 vCPUs (AMD EPYC).", "PBE0-D3(BJ) single points of the two unrelaxed fragments, in the DFT code (27 atoms): 20 s on 16 vCPUs (AMD EPYC)."]}